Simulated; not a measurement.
{"material": "Pb(001) on ZrO₂-ended BaZrO₃(001) (cubic perovskite structure)", "family": "metal films on oxides and halides", "design": {"metal": "Pb(001)", "substrate": "BaZrO3(001):ZrO2"}, "interface": "Pb(001) on ZrO₂-ended BaZrO₃(001) (cubic perovskite structure)", "metal_structure": "fcc", "model": "A clean film on a clean face, at 0 K. It is strained to a common cell with at least six of its atoms to a layer, and never to a smaller one or a multiple of that, even where the two lattices match, so it usually meets the face at many different sites. The work of adhesion is the work to part them, or twice the metal's surface energy if that is less. The contact angle follows from it by the Young–Dupré equation.", "method": "r²SCAN+rVV10 with PAW at 450 eV, in the DFT code. The learned potential PET-MAD searched for the face's reconstruction and the film's placing, and DFT relaxed the lowest that it found, with the ceramic's lower half held and the film's outer layers rigid. There is no dipole correction. Each material's crystal and surface energy, and an insulator's band edges, were calculated once beforehand, and aren't among this design's timed runs.", "check_against_measurements": {"summary": "The work of adhesion was compared with published wetting, mostly read at second hand (Harding 1970, Ogino 1973, Li 1992, Gladkikh 2015, and others). Nearly all is of liquid drops, whose works were divided by 0.78, the median ratio of the liquids' measured tensions to the calculated surface energies. On 46 pairs, changes were 0.73 J/m² off, against 0.84 for predicting none, but changes of substrate alone were no better than predicting none, and Fe, Co and Ni on silica came out about 1 J/m² too low. So the least change is supported only for a change of metal. A single contact angle, fitted to all pairs, does better, at 0.60. Pairs that reacted in the laboratory were left out, though some are allowed here, such as Ti on MgO. The angle was not scored, and the height and the barrier are unchecked. Three pairs that were found later, on Y₂O₃ and BaTiO₃, were missed by 0.4 to 0.6 J/m², and leave those figures nearly as they are. Only 16 of the listed crystals were compared, so the rest are unchecked, as are films of Sb, Bi and compounds.", "properties": {"work of adhesion": {"bar": "missed, with an error in a change of 0.73 J/m² where at most 0.45 was allowed, and 73% of signs right where 80% were needed", "least_change_taken_as_resolved": "0.8 J/m²"}}, "failed": {"a work of adhesion's change between two substrates": "an error in a change of 0.68 J/m², against a bar of 0.45 and 0.60 for predicting no change"}}, "work_of_adhesion_J_per_m2": 0.49, "work_to_part_J_per_m2": 0.49, "work_to_part_before_sides_relax_J_per_m2": 0.57, "work_to_part_by_PET_MAD_J_per_m2": 0.26, "given_back_as_sides_relax_J_per_m2": {"film": 0.04, "ceramic": 0.04}, "contact_angle_degrees": 87, "metal_surface_energy_J_per_m2": 0.47, "ceramic_surface_energy_mean_of_both_faces_J_per_m2": 1.36, "first_layer_above_highest_ceramic_atom_angstrom": 2.81, "first_layer_to_nearest_ceramic_atom": {"Pb–Ba": {"least_angstrom": 4.96, "mean_angstrom": 5.32, "film_atoms": 10, "film_atoms_near_the_least": 6, "near_means_within_angstrom": 0.35}, "Pb–O": {"least_angstrom": 2.56, "mean_angstrom": 3.27, "film_atoms": 10, "film_atoms_near_the_least": 2, "near_means_within_angstrom": 0.35}, "Pb–Zr": {"least_angstrom": 3.37, "mean_angstrom": 3.55, "film_atoms": 10, "film_atoms_near_the_least": 9, "near_means_within_angstrom": 0.35}}, "in_the_top_angstrom_of_a_cell_of_the_bare_face": "2 O and 1 Zr", "area_angstrom2": 123.1, "film_principal_strains": [0.0632, -0.0565], "angle_as_laid_between_film_shortest_in_plane_bond_and_face_shortest_repeat_degrees": 14.0, "k_mesh": [3, 2, 1], "electron_barrier_with_HSE06_edges_eV": 1.85, "ceramic_HSE06_gap_on_its_mesh_eV": 4.71, "barrier_range_over_the_middle_atoms_eV": 0.66, "barrier_definition": "The bulk's HSE06 conduction edge, lined up on the electrostatic potential at the slab's middle atoms, less the slab's r²SCAN+rVV10 Fermi level. The range is the span of those atoms' line-ups. That span is between single sites of a thin, relaxed slab, and isn't the mean's error. In 173 test designs the innermost atoms alone moved the mean by at most about 0.25 eV.", "bulk_HSE06_and_r2SCAN_edges_seconds_on_16_CPUs": 10, "structure_relaxed_by_PET_MAD": {"cell_angstrom": [[4.193, 8.387, 0.0], [-12.58, 4.193, 0.0], [0.0, 0.0, 27.913]], "elements": ["Ba", "Ba", "Ba", "Ba", "Ba", "Ba", "Ba", "O", "O", "O", "O", "O", "O", "O", "Zr", "Zr", "Zr", "Zr", "Zr", "Zr", "Zr", "O", "O", "O", "O", "O", "O", "O", "O", "O", "O", "O", "O", "O", "O", "Ba", "Ba", "Ba", "Ba", "Ba", "Ba", "Ba", "O", "O", "O", "O", "O", "O", "O", "Zr", "Zr", "Zr", "Zr", "Zr", "Zr", "Zr", "O", "O", "O", "O", "O", "O", "O", "O", "O", "O", "O", "O", "O", "O", "Pb", "Pb", "Pb", "Pb", "Pb", "Pb", "Pb", "Pb", "Pb", "Pb", "Pb", "Pb", "Pb", "Pb", "Pb", "Pb", "Pb", "Pb", "Pb", "Pb", "Pb", "Pb", "Pb", "Pb", "Pb", "Pb", "Pb", "Pb", "Pb", "Pb", "Pb", "Pb", "Pb", "Pb", "Pb", "Pb", "Pb", "Pb", "Pb", "Pb"], "positions_angstrom": [[-8.388, 4.19, 5.616], [-8.388, 8.383, 5.616], [-4.195, 4.19, 5.616], [-4.195, 8.383, 5.616], [-8.388, 12.576, 5.616], [-0.001, 4.19, 5.616], [-0.001, 8.383, 5.616], [-6.288, 6.294, 5.5], [-6.288, 10.487, 5.5], [-2.095, 6.294, 5.5], [-6.288, 2.1, 5.5], [-10.482, 6.294, 5.5], [2.098, 6.294, 5.5], [-2.095, 2.1, 5.5], [-6.29, 6.29, 7.541], [-6.29, 10.483, 7.541], [-2.097, 6.29, 7.541], [-6.29, 2.097, 7.541], [-10.483, 6.29, 7.541], [2.097, 6.29, 7.541], [-2.097, 2.097, 7.541], [-8.387, 6.29, 7.541], [-8.387, 10.483, 7.541], [-4.193, 6.29, 7.541], [-4.193, 10.483, 7.541], [0.0, 2.097, 7.541], [-0.0, 6.29, 7.541], [-4.193, 2.097, 7.541], [-6.29, 4.193, 7.541], [-6.29, 8.387, 7.541], [-2.097, 4.193, 7.541], [-2.097, 8.387, 7.541], [-10.483, 4.193, 7.541], [2.097, 4.193, 7.541], [2.097, 8.387, 7.541], [-8.39, 4.203, 9.782], [-8.394, 8.377, 9.774], [-4.193, 4.213, 9.782], [-4.21, 8.394, 9.778], [0.009, 0.001, 9.778], [0.008, 4.19, 9.786], [0.011, 8.377, 9.774], [-6.273, 6.288, 9.702], [-6.214, 10.494, 9.723], [-2.092, 6.23, 9.719], [-6.354, 2.111, 9.732], [-10.483, 6.286, 9.706], [2.076, 6.303, 9.71], [-2.096, 2.144, 9.732], [-6.289, 6.308, 11.708], [-6.337, 10.485, 11.723], [-2.107, 6.328, 11.711], [-2.065, 10.5, 11.718], [-10.469, 6.28, 11.71], [2.078, 6.27, 11.713], [-2.081, 2.068, 11.723], [-8.377, 6.286, 11.648], [-8.394, 10.489, 11.653], [-4.185, 6.298, 11.662], [-4.191, 10.522, 11.958], [0.004, 2.08, 11.694], [-0.005, 6.309, 11.679], [-4.191, 2.093, 11.703], [-6.26, 4.2, 11.696], [-6.282, 8.398, 11.647], [-2.073, 4.193, 11.91], [-2.097, 8.397, 11.675], [-10.487, 4.192, 11.667], [2.089, 4.189, 11.66], [2.084, 8.387, 11.719], [-8.806, 13.788, 14.768], [-4.165, 11.039, 14.463], [-5.418, 14.422, 14.998], [-6.791, 17.935, 14.955], [0.432, 8.638, 14.679], [-0.86, 12.106, 14.748], [-2.055, 15.375, 15.005], [-7.476, 10.431, 14.96], [2.514, 12.747, 14.51], [-2.903, 7.816, 14.803], [-9.923, 11.729, 17.209], [-5.172, 9.094, 17.209], [-6.502, 12.443, 17.314], [-7.778, 15.809, 17.201], [-0.655, 6.603, 17.196], [-1.809, 9.908, 17.13], [-3.112, 13.188, 17.209], [-4.395, 16.654, 17.175], [1.442, 10.78, 17.124], [0.242, 14.116, 17.223], [-8.814, 13.718, 19.936], [-4.201, 11.202, 19.936], [-5.459, 14.557, 19.936], [-6.717, 17.911, 19.936], [0.412, 8.686, 19.936], [-0.846, 12.041, 19.936], [-2.104, 15.395, 19.936], [-7.556, 10.363, 19.936], [2.508, 12.879, 19.936], [-2.943, 7.848, 19.936], [-9.862, 11.621, 22.413], [-5.249, 9.105, 22.413], [-6.507, 12.46, 22.413], [-7.765, 15.815, 22.413], [-0.637, 6.59, 22.413], [-1.895, 9.944, 22.413], [-3.153, 13.299, 22.413], [-4.411, 16.653, 22.413], [1.46, 10.783, 22.413], [0.202, 14.137, 22.413]]}, "structure_relaxed_by_DFT": {"cell_angstrom": [[4.193, 8.387, 0.0], [-12.58, 4.193, 0.0], [0.0, 0.0, 27.913]], "elements": ["Ba", "Ba", "Ba", "Ba", "Ba", "Ba", "Ba", "O", "O", "O", "O", "O", "O", "O", "Zr", "Zr", "Zr", "Zr", "Zr", "Zr", "Zr", "O", "O", "O", "O", "O", "O", "O", "O", "O", "O", "O", "O", "O", "O", "Ba", "Ba", "Ba", "Ba", "Ba", "Ba", "Ba", "O", "O", "O", "O", "O", "O", "O", "Zr", "Zr", "Zr", "Zr", "Zr", "Zr", "Zr", "O", "O", "O", "O", "O", "O", "O", "O", "O", "O", "O", "O", "O", "O", "Pb", "Pb", "Pb", "Pb", "Pb", "Pb", "Pb", "Pb", "Pb", "Pb", "Pb", "Pb", "Pb", "Pb", "Pb", "Pb", "Pb", "Pb", "Pb", "Pb", "Pb", "Pb", "Pb", "Pb", "Pb", "Pb", "Pb", "Pb", "Pb", "Pb", "Pb", "Pb", "Pb", "Pb", "Pb", "Pb", "Pb", "Pb", "Pb", "Pb"], "positions_angstrom": [[-8.388, 4.19, 5.616], [-8.388, 8.383, 5.616], [-4.195, 4.19, 5.616], [-4.195, 8.383, 5.616], [-8.388, 12.576, 5.616], [-0.001, 4.19, 5.616], [-0.001, 8.383, 5.616], [-6.288, 6.294, 5.5], [-6.288, 10.487, 5.5], [-2.095, 6.294, 5.5], [-6.288, 2.1, 5.5], [-10.482, 6.294, 5.5], [2.098, 6.294, 5.5], [-2.095, 2.1, 5.5], [-6.29, 6.29, 7.541], [-6.29, 10.483, 7.541], [-2.097, 6.29, 7.541], [-6.29, 2.097, 7.541], [-10.483, 6.29, 7.541], [2.097, 6.29, 7.541], [-2.097, 2.097, 7.541], [-8.387, 6.29, 7.541], [-8.387, 10.483, 7.541], [-4.193, 6.29, 7.541], [-4.193, 10.483, 7.541], [0.0, 2.097, 7.541], [0.0, 6.29, 7.541], [-4.193, 2.097, 7.541], [-6.29, 4.193, 7.541], [-6.29, 8.387, 7.541], [-2.097, 4.193, 7.541], [-2.097, 8.387, 7.541], [-10.483, 4.193, 7.541], [2.097, 4.193, 7.541], [2.097, 8.387, 7.541], [-8.393, 4.208, 9.773], [-8.393, 8.375, 9.77], [-4.197, 4.214, 9.775], [-4.214, 8.385, 9.768], [0.011, 0.004, 9.776], [0.01, 4.192, 9.779], [0.01, 8.374, 9.771], [-6.28, 6.29, 9.692], [-6.2, 10.493, 9.717], [-2.094, 6.22, 9.714], [-6.363, 2.106, 9.723], [-10.486, 6.289, 9.698], [2.082, 6.307, 9.703], [-2.105, 2.155, 9.727], [-6.292, 6.299, 11.69], [-6.327, 10.483, 11.705], [-2.104, 6.326, 11.696], [-2.066, 10.497, 11.698], [-10.474, 6.286, 11.697], [2.084, 6.278, 11.695], [-2.087, 2.074, 11.707], [-8.38, 6.289, 11.656], [-8.389, 10.492, 11.659], [-4.188, 6.294, 11.661], [-4.187, 10.516, 11.997], [0.001, 2.093, 11.686], [-0.005, 6.306, 11.679], [-4.197, 2.093, 11.709], [-6.276, 4.201, 11.681], [-6.281, 8.397, 11.647], [-2.084, 4.195, 11.936], [-2.096, 8.395, 11.666], [-10.485, 4.194, 11.669], [2.092, 4.194, 11.666], [2.09, 8.392, 11.719], [-8.787, 13.795, 14.786], [-4.178, 11.077, 14.499], [-5.423, 14.394, 14.987], [-6.741, 17.862, 14.95], [0.433, 8.629, 14.733], [-0.873, 12.073, 14.784], [-2.077, 15.438, 14.977], [-7.525, 10.426, 14.955], [2.512, 12.755, 14.55], [-2.911, 7.798, 14.845], [-9.934, 11.72, 17.133], [-5.176, 9.135, 17.164], [-6.503, 12.42, 17.28], [-7.784, 15.775, 17.193], [-0.636, 6.574, 17.14], [-1.814, 9.906, 17.154], [-3.104, 13.204, 17.14], [-4.411, 16.636, 17.114], [1.434, 10.796, 17.124], [0.203, 14.135, 17.152], [-8.809, 13.711, 19.843], [-4.196, 11.195, 19.843], [-5.454, 14.55, 19.843], [-6.712, 17.904, 19.843], [0.416, 8.679, 19.843], [-0.842, 12.034, 19.843], [-2.1, 15.389, 19.843], [-7.551, 10.357, 19.843], [2.513, 12.873, 19.843], [-2.938, 7.841, 19.843], [-9.857, 11.615, 22.32], [-5.245, 9.099, 22.32], [-6.503, 12.453, 22.32], [-7.761, 15.808, 22.32], [-0.632, 6.583, 22.32], [-1.89, 9.937, 22.32], [-3.148, 13.292, 22.32], [-4.406, 16.646, 22.32], [1.465, 10.776, 22.32], [0.207, 14.131, 22.32]]}, "notes_on_the_results": {"warnings": ["The ceramic's top, from which the height is taken, is at its highest O, and 0.28 Å above the bare face's. Of the atoms in its outer 1 Å, 2 of 14 O have risen by 0.23 to 0.29 Å. The rest have kept their heights within 0.1 Å."]}, "run_times": ["search of a film's placings with PET-MAD (110 atoms): 76 s on 16 vCPUs (Intel Xeon).", "r²SCAN+rVV10 relaxation of a slab, 5 runs (40 to 110 atoms): 25 to 292 s each on 16 vCPUs (AMD EPYC, Intel Xeon).", "r²SCAN+rVV10 levels of a slab (110 atoms): 100 s on 16 vCPUs (Intel Xeon)."]}